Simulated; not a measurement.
{"formula": "Rb2Al2O(BO3)2", "space_group": "P2_1/c", "property": "spin–orbit splittings at the band edges", "method": {"name": "r²SCAN with spin–orbit coupling", "program": "dft", "known_error": "In our tests on 11 semiconductors with no atom heavier than tellurium, r²SCAN's split-off energies were typically 5% under the measured ones (in Carrier and Wei, arXiv:cond-mat/0403409), while its gaps are usually too narrow, and its spin splittings have had only one test against measurement (Sakano et al., arXiv:1205.3005)."}, "notes": ["The bands, and so the gap, were made self-consistent with spin–orbit coupling, with no atom moved.", "The crystal has an inversion, which with time reversal keeps every level twofold, so no band's spins are split.", "Coordinates of k are in the reciprocal axes of the conventional cell.", "The remaining notes are on the crystal's structure and ground state.", "The gap in r²SCAN is typically 20 to 30% too narrow, by our tests."], "structure": {"cell": {"a": 8.862, "b": 7.586, "c": 11.869, "beta": 103.67}, "sites": [["Rb", "4e", 0.0329, 0.1407, 0.1255], ["Rb", "4e", 0.454, 0.6322, 0.8529], ["Al", "4e", 0.1858, 0.5819, 0.1347], ["Al", "4e", 0.3427, 0.1242, 0.8787], ["B", "4e", 0.1564, 0.0869, 0.4104], ["B", "4e", 0.3163, 0.615, 0.5625], ["O", "4e", 0.0066, 0.0366, 0.3615], ["O", "4e", 0.1999, 0.6912, 0.6051], ["O", "4e", 0.2323, 0.038, 0.5201], ["O", "4e", 0.2359, 0.1804, 0.3436], ["O", "4e", 0.2799, 0.0339, 0.9966], ["O", "4e", 0.3105, 0.521, 0.2636], ["O", "4e", 0.4613, 0.689, 0.5862]], "relaxed_in": "r²SCAN", "starting_structure": "a measured one from the Crystallography Open Database"}, "values": {"r²SCAN_gap_without_the_coupling_eV": 4.92, "r²SCAN_gap_with_the_coupling_eV": 4.92, "valence_top_at": "near k = (0.42, 0, 0.08)", "conduction_bottom_at": "Γ", "valence_spin_splitting_meV": 0, "valence_spin_splitting_coefficient_α_eV_Å": 0, "conduction_spin_splitting_meV": 0, "conduction_spin_splitting_coefficient_α_eV_Å": 0}, "ground_state": {"method": "r²SCAN", "program": "dft", "energy_above_hull_meV_per_atom": 0, "magnetic_order": "none"}, "notes_on_the_results": {"notes": ["Without the coupling, neither edge is a threefold level that lies clear of the other bands, so no split-off energy is given."]}, "run_times": {"this_property": ["r²SCAN+SOC single point with band energies (52 atoms, 12 k-points, with a search for the band edges over many further k-points): 38 s on 16 vCPUs (AMD EPYC)."]}}